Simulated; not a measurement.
{"material": "amorphous B₁O₀.₆N₀.₆ on 4H-SiC", "family": "amorphous insulators on GaN and silicon carbide", "design": {"channel": "4H-SiC", "host": "B", "guest": null, "share": 0.4, "nitrogen": 0.5}, "what": "one cell of amorphous B₁O₀.₆N₀.₆", "formula": "B65N39O39", "method": "Quenched from the melt with the learned potential PET-MAD, which also gave the vibrations, and relaxed with its cell in r²SCAN (our DFT code). The gap with vibrations is from one snapshot, so its difference from the gap at rest is noisy. A gap is at Γ. It passes over one filled level for every 20 anions, and up to as many empty ones that are spread over fewer than ten atoms. The optical permittivity is from r²SCAN in VASP.", "check_against_measurements": {"summary": "Barriers for holes were compared with 18 photoemission values from three groups, mostly of simple oxides on GaN. A change of insulator within one group's values was 0.63 eV off, against 1.03 eV for predicting no change, but among the metal oxides alone it was hardly better than predicting no change. Barriers for electrons failed the same check (1.6 eV off, no better than no change), and oxynitrides, the interface's own dipole and the other properties are unchecked.", "properties": {"barrier for holes": {"bar": "missed, with an error in a change of 0.63 eV, where 0.5 was allowed and predicting no change gives 1.03", "least_change_taken_as_resolved": "0.65 eV"}}, "failed": {"barrier for electrons": "an error in a change of 1.63 eV, against a bar of 0.50 and 1.60 for predicting no change"}}, "known_limit": "Against 12 measured cases on GaN and SiC, ten of this method's conduction edges were within about 0.8 eV, as often high as low. MgO's was about 3 eV too low, and that of an oxide of Al and Ti 1.5 eV too high. So a change in the barrier for electrons between insulators was no better than predicting none.", "caveats": ["By our own rule, a cell is partly crystallised if its cations' strongest Bragg peak is over half a perfect crystal's. Glassy ones have 0.15 to 0.4 of it, and some lie between.", "The hybrid's gaps of these glasses can miss those of real films by about 2 eV either way. Silica's is 9.9 eV against a measured 8.9 (Afanas'ev and Stesmans, 2000), and MgO's barriers on GaN are 2.3 eV for holes and 0.1 for electrons, against a measured 1.2 and 2.8 (Supardan and colleagues, 2019)."], "quench_ps": 13.8, "partly_crystallised": false, "density_g_cm3": 1.545, "optical_permittivity_zz": 2.588, "gap_ev": {"r2scan": 4.037, "hse06": 4.915, "dielectric_dependent_pbe0": 6.886, "dielectric_dependent_pbe0_with_vibrations": 6.391}, "cations": {"B": {"anions_around": 2.831, "median_bond_angstrom": 1.386}}, "largest_force_left_ev_angstrom": 0.03, "structure_from_learned_potential": {"lattice_angstrom": [[12.52, 0.0, 0.0], [0.0, 12.52, 0.0], [0.0, 0.0, 12.52]], "sites_fractional": [["O", 0.9214, 0.3939, 0.7353], ["N", 0.9416, 0.7399, 0.0482], ["N", 0.634, 0.3038, 0.8658], ["B", 0.4895, 0.9648, 0.0944], ["N", 0.3771, 0.2856, 0.6406], ["N", 0.6378, 0.1066, 0.681], ["B", 0.4695, 0.3356, 0.2484], ["B", 0.2046, 0.5954, 0.5829], ["O", 0.8973, 0.7178, 0.2396], ["O", 0.5105, 0.2631, 0.0132], ["O", 0.9045, 0.5034, 0.8866], ["N", 0.3385, 0.0839, 0.6583], ["B", 0.8292, 0.6535, 0.2999], ["B", 0.4561, 0.3128, 0.721], ["B", 0.3072, 0.7417, 0.504], ["O", 0.6868, 0.9219, 0.7098], ["O", 0.7626, 0.482, 0.4685], ["B", 0.0568, 0.2418, 0.3519], ["N", 0.6182, 0.5806, 0.0904], ["O", 0.5086, 0.6447, 0.5879], ["B", 0.6927, 0.8164, 0.7311], ["B", 0.3844, 0.1698, 0.601], ["B", 0.4137, 0.2789, 0.0599], ["N", 0.2802, 0.8534, 0.0095], ["B", 0.4811, 0.8027, 0.4147], ["B", 0.4858, 0.0917, 0.4436], ["B", 0.6364, 0.9609, 0.945], ["N", 0.7414, 0.9044, 0.9596], ["B", 0.5696, 0.9157, 0.4575], ["N", 0.3184, 0.6487, 0.0513], ["B", 0.8608, 0.5258, 0.4558], ["B", 0.9667, 0.4631, 0.8054], ["O", 0.7378, 0.3607, 0.7093], ["O", 0.4316, 0.1639, 0.5032], ["O", 0.5713, 0.6517, 0.9136], ["N", 0.2991, 0.1395, 0.2349], ["B", 0.0207, 0.9946, 0.0621], ["O", 0.0151, 0.2783, 0.4457], ["B", 0.3043, 0.1097, 0.7517], ["N", 0.5525, 0.9499, 0.0164], ["B", 0.0597, 0.3849, 0.1051], ["N", 0.2146, 0.6108, 0.6999], ["N", 0.0981, 0.8473, 0.6964], ["B", 0.359, 0.4433, 0.1347], ["B", 0.748, 0.7953, 0.9212], ["N", 0.5329, 0.8858, 0.3505], ["O", 0.3867, 0.5312, 0.1931], ["O", 0.0243, 0.8205, 0.8844], ["O", 0.1847, 0.3721, 0.9007], ["B", 0.157, 0.4718, 0.8701], ["N", 0.5516, 0.8133, 0.5088], ["O", 0.8361, 0.3079, 0.4892], ["N", 0.4376, 0.294, 0.834], ["B", 0.3286, 0.7304, 0.309], ["O", 0.6521, 0.3271, 0.4705], ["B", 0.6507, 0.6389, 0.0039], ["B", 0.1909, 0.8387, 0.6377], ["O", 0.8717, 0.5609, 0.0623], ["N", 0.7373, 0.6059, 0.2635], ["B", 0.2257, 0.3534, 0.0073], ["B", 0.1337, 0.6891, 0.2422], ["B", 0.0294, 0.7606, 0.6396], ["N", 0.9553, 0.4626, 0.473], ["B", 0.5161, 0.5574, 0.5316], ["B", 0.3063, 0.6266, 0.7554], ["B", 0.9232, 0.4948, 0.9944], ["B", 0.2771, 0.1382, 0.964], ["B", 0.0979, 0.5975, 0.7425], ["O", 0.0729, 0.7661, 0.1955], ["N", 0.5698, 0.0253, 0.4962], ["N", 0.4342, 0.9837, 0.1863], ["B", 0.3888, 0.0783, 0.2478], ["O", 0.1168, 0.9436, 0.0487], ["B", 0.2379, 0.2053, 0.284], ["N", 0.5192, 0.3386, 0.3346], ["N", 0.1691, 0.2717, 0.3352], ["N", 0.3987, 0.6392, 0.8032], ["B", 0.2962, 0.7551, 0.027], ["B", 0.4861, 0.645, 0.861], ["O", 0.8691, 0.2011, 0.1529], ["B", 0.5698, 0.7388, 0.59], ["B", 0.1943, 0.3705, 0.4007], ["N", 0.4654, 0.0713, 0.3354], ["N", 0.3766, 0.7586, 0.409], ["O", 0.0412, 0.4102, 0.2105], ["O", 0.2746, 0.635, 0.5125], ["O", 0.1022, 0.5851, 0.2223], ["N", 0.0772, 0.4978, 0.7918], ["O", 0.642, 0.7421, 0.6698], ["B", 0.3445, 0.2484, 0.8783], ["B", 0.6785, 0.5916, 0.1788], ["N", 0.2893, 0.451, 0.0456], ["B", 0.9692, 0.7401, 0.1623], ["O", 0.8268, 0.291, 0.8622], ["N", 0.0241, 0.6852, 0.7317], ["B", 0.2215, 0.9475, 0.0248], ["B", 0.0534, 0.7852, 0.7877], ["O", 0.2208, 0.7134, 0.3022], ["N", 0.87, 0.6364, 0.413], ["B", 0.8241, 0.9696, 0.0048], ["B", 0.6522, 0.0189, 0.7529], ["B", 0.0683, 0.4962, 0.4677], ["B", 0.9696, 0.8293, 0.9797], ["B", 0.5633, 0.38, 0.4293], ["N", 0.1314, 0.466, 0.3758], ["O", 0.1464, 0.3226, 0.0826], ["B", 0.8042, 0.1721, 0.0694], ["B", 0.8506, 0.6662, 0.0315], ["O", 0.6236, 0.0271, 0.8575], ["O", 0.2681, 0.0496, 0.0181], ["B", 0.8282, 0.3466, 0.7679], ["B", 0.9609, 0.1526, 0.1869], ["B", 0.7339, 0.2788, 0.9198], ["O", 0.3908, 0.7176, 0.2189], ["N", 0.407, 0.3404, 0.157], ["O", 0.7459, 0.7727, 0.8149], ["N", 0.3159, 0.2519, 0.9954], ["B", 0.324, 0.3371, 0.5608], ["N", 0.7507, 0.6981, 0.9872], ["B", 0.3706, 0.6318, 0.1551], ["N", 0.2799, 0.1559, 0.8479], ["B", 0.6083, 0.0669, 0.5903], ["O", 0.001, 0.1791, 0.2843], ["B", 0.4894, 0.9695, 0.2891], ["N", 0.9815, 0.7604, 0.5419], ["O", 0.9958, 0.4181, 0.0237], ["O", 0.7935, 0.0707, 0.0346], ["O", 0.5529, 0.3514, 0.6926], ["O", 0.1107, 0.5454, 0.5561], ["B", 0.7482, 0.3729, 0.4803], ["N", 0.9347, 0.9378, 0.0125], ["O", 0.2061, 0.5628, 0.9147], ["B", 0.9269, 0.7032, 0.4761], ["O", 0.0163, 0.0827, 0.1247], ["B", 0.5297, 0.2873, 0.9073], ["B", 0.2711, 0.5536, 0.0022], ["O", 0.7409, 0.2488, 0.0233], ["N", 0.2701, 0.8211, 0.5741], ["B", 0.0913, 0.4871, 0.2694], ["B", 0.6415, 0.3368, 0.7544], ["N", 0.2642, 0.3686, 0.4856], ["N", 0.5227, 0.4716, 0.48], ["B", 0.9349, 0.3478, 0.4713]]}, "structure_after_r2scan": {"lattice_angstrom": [[12.316, 0.101, -0.272], [0.101, 12.632, -0.287], [-0.272, -0.287, 12.954]], "sites_fractional": [["O", 0.9381, 0.3695, 0.7421], ["N", 0.9295, 0.7386, 0.0444], ["N", 0.6479, 0.3064, 0.8695], ["B", 0.5101, 0.976, 0.1278], ["N", 0.38, 0.3222, 0.646], ["N", 0.6055, 0.1024, 0.7193], ["B", 0.4807, 0.3506, 0.2508], ["B", 0.1961, 0.58, 0.5763], ["O", 0.8893, 0.7217, 0.229], ["O", 0.5309, 0.2752, 0.0123], ["O", 0.9089, 0.4886, 0.8821], ["N", 0.3049, 0.1328, 0.6572], ["B", 0.8237, 0.6549, 0.2807], ["B", 0.4585, 0.3337, 0.7309], ["B", 0.2885, 0.7355, 0.5113], ["O", 0.6247, 0.9166, 0.7466], ["O", 0.7543, 0.4831, 0.4387], ["B", 0.0842, 0.2498, 0.3152], ["N", 0.6172, 0.5651, 0.0656], ["O", 0.5183, 0.6298, 0.5749], ["B", 0.605, 0.8209, 0.7825], ["B", 0.3626, 0.2111, 0.6085], ["B", 0.4363, 0.2928, 0.06], ["N", 0.3008, 0.8664, 0.012], ["B", 0.4615, 0.8015, 0.4391], ["B", 0.4573, 0.0962, 0.4742], ["B", 0.6461, 0.9713, 0.9754], ["N", 0.7445, 0.8974, 0.9789], ["B", 0.5377, 0.9158, 0.497], ["N", 0.3251, 0.6627, 0.057], ["B", 0.8537, 0.5256, 0.4249], ["B", 0.9764, 0.4483, 0.8071], ["O", 0.7469, 0.3622, 0.7218], ["O", 0.4178, 0.1862, 0.5195], ["O", 0.5912, 0.5826, 0.8801], ["N", 0.3407, 0.171, 0.2256], ["B", 0.0448, 0.9889, 0.0145], ["O", 0.007, 0.2777, 0.3836], ["B", 0.285, 0.1384, 0.753], ["N", 0.5699, 0.9709, 0.0505], ["B", 0.0732, 0.3886, 0.1016], ["N", 0.2094, 0.5909, 0.6907], ["N", 0.0809, 0.8296, 0.7025], ["B", 0.3804, 0.4618, 0.1322], ["B", 0.7064, 0.7941, 0.9474], ["N", 0.5151, 0.8844, 0.3876], ["O", 0.3979, 0.5505, 0.1952], ["O", 0.0192, 0.7744, 0.8827], ["O", 0.1968, 0.3791, 0.9058], ["B", 0.1686, 0.4759, 0.873], ["N", 0.5243, 0.8122, 0.5397], ["O", 0.8327, 0.3092, 0.4436], ["N", 0.4458, 0.301, 0.838], ["B", 0.3119, 0.7317, 0.3208], ["O", 0.6492, 0.3393, 0.4836], ["B", 0.6502, 0.6102, 0.9786], ["B", 0.1733, 0.8276, 0.6464], ["O", 0.8702, 0.5581, 0.0469], ["N", 0.7332, 0.6038, 0.2395], ["B", 0.2447, 0.3663, 0.0083], ["B", 0.1215, 0.6838, 0.2411], ["B", 0.0197, 0.741, 0.6353], ["N", 0.95, 0.4612, 0.4365], ["B", 0.501, 0.5346, 0.5465], ["B", 0.307, 0.594, 0.7421], ["B", 0.9285, 0.4899, 0.9872], ["B", 0.293, 0.1517, 0.9655], ["B", 0.0956, 0.5805, 0.7341], ["O", 0.0671, 0.7603, 0.1877], ["N", 0.5292, 0.0242, 0.5363], ["N", 0.4538, 0.9907, 0.216], ["B", 0.4037, 0.09, 0.2651], ["O", 0.137, 0.9604, 0.9641], ["B", 0.2718, 0.2279, 0.2785], ["N", 0.5143, 0.3492, 0.3442], ["N", 0.1963, 0.2855, 0.3311], ["N", 0.4064, 0.5936, 0.7811], ["B", 0.3082, 0.7684, 0.0302], ["B", 0.5014, 0.5917, 0.8305], ["O", 0.917, 0.2039, 0.122], ["B", 0.5419, 0.735, 0.6122], ["B", 0.2153, 0.3844, 0.4008], ["N", 0.4403, 0.0656, 0.37], ["N", 0.3577, 0.7558, 0.4223], ["O", 0.0488, 0.4029, 0.2045], ["O", 0.2627, 0.629, 0.5142], ["O", 0.0881, 0.5811, 0.2218], ["N", 0.0831, 0.4932, 0.7967], ["O", 0.5774, 0.739, 0.7123], ["B", 0.3546, 0.2585, 0.8831], ["B", 0.6755, 0.585, 0.1543], ["N", 0.3094, 0.4653, 0.0434], ["B", 0.9597, 0.7402, 0.1542], ["O", 0.8402, 0.2685, 0.8555], ["N", 0.0171, 0.6638, 0.7167], ["B", 0.2442, 0.9624, 0.9973], ["B", 0.0432, 0.7599, 0.7835], ["O", 0.2048, 0.7075, 0.3097], ["N", 0.8629, 0.6361, 0.3911], ["B", 0.8401, 0.957, 0.0094], ["B", 0.623, 0.0213, 0.7909], ["B", 0.0643, 0.4939, 0.4501], ["B", 0.9695, 0.8107, 0.9711], ["B", 0.5496, 0.3724, 0.4452], ["N", 0.1364, 0.4705, 0.3696], ["O", 0.1691, 0.3388, 0.0826], ["B", 0.8349, 0.1647, 0.0572], ["B", 0.8444, 0.6611, 0.0195], ["O", 0.6331, 0.0395, 0.8944], ["O", 0.2923, 0.0622, 0.0146], ["B", 0.8406, 0.3309, 0.7719], ["B", 0.0092, 0.1474, 0.1505], ["B", 0.7494, 0.2669, 0.9147], ["O", 0.3732, 0.7323, 0.2337], ["N", 0.4335, 0.3617, 0.1533], ["O", 0.6106, 0.7956, 0.8834], ["N", 0.335, 0.2643, 0.998], ["B", 0.3715, 0.3828, 0.5495], ["N", 0.7406, 0.6879, 0.9736], ["B", 0.369, 0.6489, 0.1631], ["N", 0.2831, 0.17, 0.8555], ["B", 0.5687, 0.0642, 0.6307], ["O", 0.0665, 0.172, 0.2393], ["B", 0.4772, 0.9669, 0.3239], ["N", 0.9754, 0.744, 0.5371], ["O", 0.0074, 0.4216, 0.0218], ["O", 0.8176, 0.0593, 0.0439], ["O", 0.5575, 0.379, 0.7155], ["O", 0.1004, 0.5319, 0.5464], ["B", 0.7457, 0.3761, 0.4563], ["N", 0.951, 0.9234, 0.9943], ["O", 0.2196, 0.569, 0.9129], ["B", 0.9213, 0.6972, 0.4618], ["O", 0.051, 0.0701, 0.0868], ["B", 0.5427, 0.2938, 0.9088], ["B", 0.2853, 0.5653, 0.0018], ["O", 0.7619, 0.2328, 0.0117], ["N", 0.2518, 0.8129, 0.5838], ["B", 0.0923, 0.4839, 0.2661], ["B", 0.6503, 0.3479, 0.7676], ["N", 0.2829, 0.3885, 0.4858], ["N", 0.4789, 0.4365, 0.5169], ["B", 0.9322, 0.3477, 0.4208]]}, "run_times": ["r²SCAN and HSE06 on the channel's crystal in our DFT code (8 atoms): 8 s on 16 vCPUs (Intel Xeon).", "melt, quench and vibrations of the glass with PET-MAD, 6 runs (143 atoms): 3,389 to 4,560 s each on 4 vCPUs (AMD EPYC).", "r²SCAN relaxation of the glass in our DFT code, 6 runs (143 atoms): 222 to 706 s each on 16 vCPUs (AMD EPYC).", "levels of the glass in our DFT code, once with HSE06 and twice with dielectric-dependent PBE0, 6 runs (143 atoms): 237 to 457 s each on 16 vCPUs (AMD EPYC, Intel Xeon).", "melt and quench of the insulator on the channel with PET-MAD, 10 runs (314 atoms): 1,373 to 3,285 s each on 16 vCPUs (AMD EPYC).", "r²SCAN relaxation of the stack in our DFT code, 10 runs (410 atoms): 186 to 609 s each on 16 vCPUs (Intel Xeon)."]}